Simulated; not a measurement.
{"material": "GaN with Lu on 16.7% of the cation sites, as a (0001) film at +1% biaxial strain", "wanted": "its permittivity, stiffness and piezoelectric constants", "series": ["GaN with 8 X on cation sites, in a cell of 48 formula units, as a film at +1% strain: the element X changes", "GaN with n Lu on cation sites, in a cell of 48 formula units, as a film at +1% strain: the number n changes", "GaN with 8 Lu on cation sites, in a cell of 48 formula units, as a film: the strain changes"], "method": "Plane-wave PAW DFT in our DFT code, at 0 K, in a neutral periodic cell of 48 formula units, Ga40Lu8N48, with a smooth cutoff centred at 570 eV (510 in HSE06). Structures were searched with the learned potential PET-MAD, and relaxed on the forces of r²SCAN+rVV10. The cations are in one fixed quasi-random arrangement. The film is a bulk cell with no surfaces, whose plane is held at this strain from the same composition's stress-free wurtzite phase (positive is tensile). Its height is free. Values in r²SCAN, PBEsol and LDA are each relaxed again in that functional, on its own lattice. Gaps are between the last filled and the first empty level on four k-points that include Γ, after a search for lower electronic states, and HSE06's are on the r²SCAN+rVV10 structures. Optical permittivities and Born charges are by perturbation theory, on k-points that our DFT code refines. The ions' harmonic response, the stiffness and the Berry phases are by finite differences on a shifted 2×2×2 k-mesh.", "definitions": "Permittivities are relative and at fixed strain, stiffnesses are at fixed field, and piezoelectric constants are the proper ones. All are those of one domain, with no part from moving walls, hopping defects or a change of phase. Axis 3 is c, from a cation to the anion that it bonds along c, and the tensors are averaged about it. d33f = e33/C33 and e31f = e31 − e33·C13/C33 are a clamped film's, kt² = e33²/(e33² + ε₀·ε33·C33), and the sound speed is the longitudinal one at open circuit. Stiffnesses are the slopes of the stress in the strained state, and C13 is that of σ3. The effective polar frequency is that at which one vibration with all the Born charges' strength would give the ions' part of the permittivity. The shifts are means along axis 3, for a field or a strain along it, and linearity is tested only there. Coordinations are Hoppe's effective ones.", "known_errors": ["Mean errors of r²SCAN+rVV10 against measurements at room temperature, with marks that were set beforehand: undoped wurtzites' stiffness, 5% on 15 values (mark 10%); undoped wurtzites' piezoelectric constants, 17% on 6 values (mark 20%); undoped wurtzites' static permittivity, 8% on 5 values (mark 15%); d33 in wurtzite alloys other than AlScN, 57% on 4 values (mark 30%), which misses; their gain in d33, 37% on 6 changes with doping (mark 50%); wurtzites' optical permittivity, 12% on 11 values (mark 10%) and 37% on 5 changes with doping (mark 50%), which misses.", "For GaN alone, the sizes were off by these amounts: static permittivity +0 to +1% (2 values); stiffness −2 to +5% (5 values); optical permittivity +1% (1 value).", "Most alloys' measured values are films' or resonators', and laboratories differ by up to about half, so that error may not all be the method's. Strained films, GaN's piezoelectric constants and hosts other than AlN, GaN and ZnO weren't checked against measurements.", "Against denser k-meshes, in three alloys, the semilocal permittivities, stiffnesses and e33 moved by 0.2% at most, and the shears' e by under 2%.", "In 8 polar cells VASP, along our DFT code's patterns of shifts, differed on average by 12.6% in the ions' part of ε33, 1.2% in e33 and 0.3% in C33.", "In 12 nitride alloys, the standard deviation between two or three quasi-random arrangements was 0 to 8% in e33, 1 to 12% in d33f and 0 to 5% in ε33."], "phases": {"wurtzite": {"static_permittivity_33": {"r²SCAN+rVV10": 12.05, "r²SCAN": 12.12, "PBEsol": 12.75, "LDA": 12.28}, "static_permittivity_11": {"r²SCAN+rVV10": 10.32, "r²SCAN": 10.4, "PBEsol": 10.91, "LDA": 10.52}, "optical_permittivity_33": {"r²SCAN+rVV10": 5.8, "r²SCAN": 5.79, "PBEsol": 6.34, "LDA": 6.16}, "optical_permittivity_11": {"r²SCAN+rVV10": 5.7, "r²SCAN": 5.69, "PBEsol": 6.2, "LDA": 6.05}, "e33_C_per_m2": {"r²SCAN+rVV10": 1.49, "r²SCAN": 1.41, "PBEsol": 1.45, "LDA": 1.52}, "e31_C_per_m2": {"r²SCAN+rVV10": -0.47, "r²SCAN": -0.43, "PBEsol": -0.44, "LDA": -0.48}, "e15_C_per_m2": {"r²SCAN+rVV10": -0.24, "r²SCAN": -0.22, "PBEsol": -0.23, "LDA": -0.26}, "d33f_pm_per_V": {"r²SCAN+rVV10": 5.37, "r²SCAN": 5.12, "PBEsol": 5.53, "LDA": 5.46}, "e31f_C_per_m2": {"r²SCAN+rVV10": -1.06, "r²SCAN": -0.98, "PBEsol": -1.03, "LDA": -1.11}, "thickness_coupling_kt2_percent": {"r²SCAN+rVV10": 7.0, "r²SCAN": 6.3, "PBEsol": 6.6, "LDA": 7.1}, "C33_GPa": {"r²SCAN+rVV10": 277, "r²SCAN": 276, "PBEsol": 262, "LDA": 279}, "C11_GPa": {"r²SCAN+rVV10": 291, "r²SCAN": 288, "PBEsol": 275, "LDA": 293}, "C12_GPa": {"r²SCAN+rVV10": 126, "r²SCAN": 121, "PBEsol": 118, "LDA": 128}, "C13_GPa": {"r²SCAN+rVV10": 111, "r²SCAN": 107, "PBEsol": 106, "LDA": 114}, "C44_GPa": {"r²SCAN+rVV10": 84, "r²SCAN": 85, "PBEsol": 79, "LDA": 83}, "sound_speed_along_c_km_per_s": {"r²SCAN+rVV10": 6.58, "r²SCAN": 6.57, "PBEsol": 6.4, "LDA": 6.52}, "gap_eV": {"r²SCAN+rVV10": 2.26, "r²SCAN": 2.26, "PBEsol": 1.83, "LDA": 2.05, "HSE06": 3.1}, "lattice_constants_A": {"r²SCAN+rVV10": [3.298, 5.188], "r²SCAN": [3.305, 5.202], "PBEsol": [3.301, 5.197], "LDA": [3.27, 5.149]}, "what_explains_them_in_r²SCAN+rVV10": {"c_over_a": 1.573, "mean_u": 0.3847, "least_and_most_buckling_of_a_column_A": [0.36, 0.67], "volume_per_cation_site_A3": 24.43, "density_g_per_cm3": 6.883, "by_element": {"Ga": {"coordination": 4.0, "bond_A": 1.965, "bader_charge_e": 1.64, "born_charge_11_33_e": [2.69, 2.78], "shift_against_N_pm_per_MV_per_cm": 0.26, "shift_against_N_pm_per_percent_of_strain": 0.88}, "Lu": {"coordination": 4.0, "bond_A": 2.166, "bader_charge_e": 1.96, "born_charge_11_33_e": [2.82, 3.25], "shift_against_N_pm_per_MV_per_cm": 0.43, "shift_against_N_pm_per_percent_of_strain": 2.71}, "N": {"coordination": 3.8, "bond_A": 1.984, "bader_charge_e": -1.7, "born_charge_11_33_e": [-2.71, -2.86]}}, "mean_stress_in_the_plane_GPa": 3.4, "effective_polar_frequency_11_33_per_cm": [520, 471], "ions'_part_of_the_permittivity_33": {"linear": 6.25, "between fields of ±1 MV/cm": 6.25}, "with_the_ions_clamped": {"e33_C_per_m2": -0.8, "C33_GPa": 389}, "ions'_part_of_e33_C_per_m2": {"linear": 2.29, "between strains of ±0.5%": 2.29}}}}, "changes": {"from": "GaN with Lu on 16.7% of the cation sites, as a (0001) film at 0% biaxial strain", "the wurtzite phase's static permittivity along c": {"r²SCAN+rVV10": 0.37, "r²SCAN": 0.36, "PBEsol": 0.41, "LDA": 0.4, "methods_agree_on_the_sign": "yes"}, "the wurtzite phase's e33, in C/m²": {"r²SCAN+rVV10": 0.23, "r²SCAN": 0.22, "PBEsol": 0.24, "LDA": 0.24, "methods_agree_on_the_sign": "yes"}, "the wurtzite phase's d33 with its plane clamped, in pm/V": {"r²SCAN+rVV10": 1.12, "r²SCAN": 1.09, "PBEsol": 1.21, "LDA": 1.17, "methods_agree_on_the_sign": "yes"}, "the wurtzite phase's thickness coupling kt², in %": {"r²SCAN+rVV10": 2.1, "r²SCAN": 1.9, "PBEsol": 2.0, "LDA": 2.1, "methods_agree_on_the_sign": "yes"}, "the wurtzite phase's C33, in GPa": {"r²SCAN+rVV10": -19, "r²SCAN": -18, "PBEsol": -18, "LDA": -19, "methods_agree_on_the_sign": "yes"}}, "r²SCAN+rVV10_structure_of_the_wurtzite_phase": {"cell_A": [[9.894, 0.0, 0.0], [0.0, 11.424, 0.0], [0.0, 0.0, 10.376]], "fractional_positions": {"Ga": "0.0020 0.0008 0.0005; 0.1638 0.2474 0.9992; 0.9986 0.1629 0.2505; 0.1610 0.4091 0.2491; 0.9941 0.0002 0.5010; 0.1587 0.2498 0.5009; 0.9980 0.1669 0.7502; 0.1629 0.4117 0.7521; 0.0068 0.5032 0.9979; 0.1582 0.7552 0.0019; 0.0027 0.6728 0.2515; 0.1578 0.9224 0.2490; 0.9950 0.4990 0.5052; 0.1572 0.7552 0.5010; 0.9971 0.6676 0.7492; 0.1596 0.9211 0.7528; 0.3286 0.9995 0.0033; 0.4992 0.2509 0.0040; 0.3299 0.1723 0.2474; 0.5052 0.4039 0.2529; 0.5051 0.2443 0.4978; 0.3303 0.1607 0.7528; 0.3305 0.4909 0.0121; 0.4987 0.7526 0.9990; 0.5042 0.9246 0.2525; 0.5077 0.7531 0.5052; 0.4987 0.9189 0.7493; 0.8345 0.2504 0.9974; 0.6697 0.1612 0.2538; 0.6740 0.9979 0.5035; 0.8339 0.2498 0.5040; 0.6692 0.1656 0.7471; 0.8391 0.4186 0.7545; 0.6636 0.4990 0.9989; 0.8426 0.7499 0.9989; 0.8381 0.9195 0.2530; 0.6758 0.5003 0.5078; 0.8349 0.7497 0.5042; 0.6750 0.6718 0.7528; 0.8404 0.9149 0.7487", "Lu": "0.3315 0.0022 0.4902; 0.5032 0.4081 0.7453; 0.3281 0.6718 0.2345; 0.3290 0.4956 0.4821; 0.3285 0.6703 0.7534; 0.6680 0.0007 0.9912; 0.8397 0.4137 0.2442; 0.6692 0.6715 0.2462", "N": "0.9981 0.0038 0.1889; 0.1605 0.2466 0.1875; 0.9962 0.1640 0.4411; 0.1413 0.4073 0.4353; 0.9981 0.0044 0.6898; 0.1644 0.2465 0.6918; 0.9988 0.1658 0.9388; 0.1668 0.4127 0.9424; 0.0187 0.5126 0.1840; 0.1498 0.7656 0.1865; 0.9977 0.6639 0.4418; 0.1470 0.9140 0.4355; 0.0022 0.5003 0.6950; 0.1486 0.7611 0.6889; 0.0027 0.6653 0.9370; 0.1652 0.9191 0.9424; 0.3308 0.0042 0.1983; 0.5031 0.2412 0.1923; 0.3302 0.1865 0.4342; 0.5218 0.4078 0.4454; 0.3281 0.9969 0.6985; 0.4983 0.2266 0.6839; 0.3326 0.1663 0.9438; 0.4953 0.4162 0.9528; 0.3343 0.4789 0.2061; 0.5013 0.7710 0.1827; 0.3324 0.6848 0.4498; 0.5179 0.9132 0.4405; 0.3201 0.4924 0.6889; 0.5150 0.7568 0.6930; 0.3285 0.6616 0.9694; 0.4828 0.9116 0.9360; 0.6709 0.9998 0.1993; 0.8333 0.2334 0.1851; 0.6717 0.1626 0.4435; 0.8340 0.4151 0.4527; 0.6717 0.9986 0.6979; 0.8338 0.2521 0.6933; 0.6657 0.1840 0.9338; 0.8373 0.4191 0.9473; 0.6539 0.4927 0.1844; 0.8491 0.7598 0.1859; 0.6697 0.6647 0.4541; 0.8345 0.9141 0.4433; 0.6828 0.5084 0.6965; 0.8368 0.7519 0.6921; 0.6688 0.6685 0.9458; 0.8506 0.9095 0.9352"}}, "run_times": ["one phase's search with PET-MAD, and its r²SCAN+rVV10 relaxations in our DFT code (96 atoms): 163 s on 4 vCPUs (AMD EPYC).", "one phase's search with PET-MAD, and its r²SCAN+rVV10 relaxations in our DFT code (96 atoms): 118 s on 8 vCPUs (AMD EPYC).", "one phase's r²SCAN+rVV10 relaxations in our DFT code as a clamped film, with starts and steps from PET-MAD (96 atoms): 366 s on 8 vCPUs (Intel Xeon).", "r²SCAN+rVV10 relaxations and responses to fields and strains, for 1 phase, in our DFT code (96 atoms): 10,157 s on 16 vCPUs (Intel Xeon).", "the phases relaxed again in r²SCAN, in our DFT code, with steps from PET-MAD (96 atoms): 138 s on 8 vCPUs (Intel Xeon).", "r²SCAN relaxations and responses to fields and strains, for 1 phase, in our DFT code (96 atoms): 3,427 s on 16 vCPUs (AMD EPYC).", "the phases relaxed again in PBEsol, in our DFT code, with steps from PET-MAD (96 atoms): 157 s on 8 vCPUs (Intel Xeon).", "PBEsol relaxations and responses to fields and strains, for 1 phase, in our DFT code (96 atoms): 5,699 s on 16 vCPUs (Intel Xeon).", "the phases relaxed again in LDA, in our DFT code, with steps from PET-MAD (96 atoms): 179 s on 8 vCPUs (Intel Xeon).", "LDA relaxations and responses to fields and strains, for 1 phase, in our DFT code (96 atoms): 4,355 s on 16 vCPUs (Intel Xeon).", "HSE06 single points in our DFT code, with a search for lower electronic states (96 atoms): 472 s on 16 vCPUs (Intel Xeon)."]}